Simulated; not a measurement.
{"formula": "Sr4PaN4", "space_group": "C2/m", "property": "magnetic ground state among collinear orders", "method": {"name": "r²SCAN+rVV10", "program": "dft", "known_error": "On insulators without a U in our tests, it told rightly whether a magnet has a net moment or is an antiferromagnet in 124 of 135, missed measured ordered moments by 0.4 μB on average, and gave an order to 9 of 22 that really have none. Its competing phases and elements may have used any of our builds. Put on one zero, their energies agreed within 0.13 meV per atom in nine of ten, but about one magnetic run in fifty ended in another state."}, "notes": ["The moments are spins alone, and a site's is that within a sphere whose radius is about 0.4 of its atom's shortest bond.", "A label such as Sr1 counts that element's sites, in the structure's order.", "The values leave out spin–orbit coupling.", "Few compounds of Pa have been made, so a missing competing phase is likelier than usual."], "caution": "Some of these results are doubtful; see the notes after them.", "structure": {"cell": {"a": 12.394, "b": 3.688, "c": 9.232, "beta": 120.24}, "sites": [["Sr", "4i", 0.2065, 0, 0.8124], ["Sr", "4i", 0.3908, 0, 0.6183], ["Pa", "2a", 0, 0, 0], ["N", "4i", 0.1775, 0, 0.2613], ["N", "4i", 0.4198, 0, 0.0824]], "relaxed_in": "r²SCAN+rVV10", "starting_structure": "a calculated one from the Alexandria database"}, "values": {"magnetic_order": "antiferromagnetic", "kind_of_order_is_decided_in_this_method": true, "net_moment_μB_per_formula_unit": 0.0, "site_moments_μB": {"Sr1": [0.02, -0.02], "Pa": [0.01, -0.01], "N1": [0.01, -0.01]}, "list_of_orders": [{"order": "spins opposed in half of the N1–Sr1 pairs at 2.63 Å and half of the Sr1–Sr1 pairs at 3.57 Å", "energy_meV_per_magnetic_atom": -30}, {"order": "the ground state's order (spins opposed in half of the Sr1–Sr1 pairs at 3.57 Å)", "energy_meV_per_magnetic_atom": -29}, {"order": "parallel spins", "energy_meV_per_magnetic_atom": 0}]}, "ground_state": {"method": "r²SCAN+rVV10", "program": "dft", "energy_above_hull_meV_per_atom": 41}, "notes_on_the_results": {"notes": ["By their coarse meshes of k-points, the list's energies can be several meV off.", "Spins are opposed in half of the Sr1–Sr1 pairs at 3.58 Å and in all at 3.69 Å. Each spin is spread over several atoms or lies between them. The spin density's absolute value adds up to 0.78 μB per formula unit, and the moments within atomic spheres, without their signs, to 0.06. The state that counts as parallel spins has a net moment of 1.00 μB per formula unit.", "This is the lowest state found from 20 collinear starts. The list's distances and energies, per magnetic atom, are from rougher runs with fewer k-points, on the structure relaxed from parallel spins. With the two compared states relaxed and with the full k-points, this state lies 29 meV per magnetic atom below parallel spins. Most of the moment lies outside the spheres of the atoms that count as magnetic, so these energies aren't couplings between those atoms' spins. The list leaves out the starts that lost their opposed spins, or that were compared only on other k-points. The atoms that count as magnetic here are half of the Sr."]}}